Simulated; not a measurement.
{"property": "core-level binding energies and their shifts (XPS)", "surface": "bare anatase TiO₂(101)", "species": "HF (hydrogen fluoride), adsorbed whole. Its F is bonded to 1 Ti of the surface. It donates 1 hydrogen bond.", "structure_from": "r²SCAN+rVV10 in our DFT code relaxed it, after a search with a learned potential. It's the lowest structure found in which the adsorbate stays whole, and its reactions, which may lead lower, weren't searched for. In that functional it lies at -0.70 eV from the clean slab and the free adsorbate.", "series": ["Core levels after adsorption of the hydrides of C, N, O and F on bare anatase TiO₂(101), changing the element", "Core levels after adsorption of the hydrogen halides on bare anatase TiO₂(101), changing the halogen", "Core levels after adsorption of fluorinating gases on bare anatase TiO₂(101), changing the gas", "Core levels after adsorption of HF on bare oxides, changing the oxide", "Core levels after adsorption of HF on bare TiO₂ and SrTiO₃, changing the form and face"], "slab": "The slab was cut from the bulk crystal, with 4 corrugated layers, of which the lowest is held. Its back is bare and relaxed. Here its cell has 96 O, 48 Ti, F and H in all, on 1.16 nm², which makes 0.86 of the added species per nm².", "definition": "A binding energy is the energy that takes one electron out of that atom's core shell, with the other electrons relaxed and the nuclei held, as in the main line of an X-ray photoelectron spectrum (XPS). It counts from the clean face's vacuum level, with the substrate's own lines held where they are on the clean face, as spectra are aligned in practice. A measured spectrum counts from the sample's Fermi level, and so lies several eV lower, so it's the distances between the lines here, the substrate's included, that compare with one. A shift is this line less the other, so that a positive one is a higher binding energy. Its initial-state part is the change in the depth of the shell's Kohn–Sham level without a hole, and its final-state part is the rest, which is negative where the hole is better screened. Satellites, multiplets and vibrations are left out.", "method": "Plane-wave PAW DFT in VASP 6.6.1, in r²SCAN, HSE06 and PBEsol, all on that one structure, with a cutoff of 450 eV, real-space projectors, Gaussian smearing of 0.05 eV, the Γ point, and the Coulomb kernel cut off across the vacuum. The PAW files are O, Ti_sv, F and H. Each energy is the difference of two self-consistent total energies, with and without the hole (ΔSCF). The hole is spherical and has no spin, and the rest of the core is frozen. The runs have no spin. The electron leaves the slab. Our own classical correction turns the thin slab, with a hole in every cell, into a thick solid with one hole. It treats the hole as a charge in a layered dielectric (after Komsa and Pasquarello, Phys. Rev. Lett. 110, 095505, 2013), whose permittivity is the slab's own answer to a field in r²SCAN. With a hole the bands' fillings are held, with few or no empty bands, so VASP's warnings of too few bands and of their order are expected. The energy is minimised until a step gains under 3 meV, or for at most 16 steps (twice, if those still gain over 30), in PBEsol from the ground state's orbitals, and then in each other functional from the last one's. That aims at the state which grows out of the ground state, though where the hole pulls an empty level down, electrons can drift into it. Charges are Bader's, from critic2, and count the hole's own. They're only a rough guide to a shift, since a hole makes its atom's basin swell, and the border between two atoms of one element moves easily. So a species' gain of Bader electrons overstates what the hole draws from the slab, most of all where its atom is bonded to the surface. A bond here is a distance within about 0.4 Å of the sum of two covalent radii.", "scale": "The calculation gives only differences, so each functional is made to match one measured line of each element, which no shift depends on: F 1s at 694.31 eV in HF gas (as given by Beach, 1985); Ti 2p3/2 at 453.8 eV from the Fermi level in titanium (as given by the X-Ray Data Booklet), with HSE06 made to match r²SCAN on TiCl4 gas instead; O 1s at 539.9 eV in H2O gas (as given by Ozaki et al., 2016). ", "known_errors": "Our lab check was on OH, water and small molecules on oxides, half of them on TiO₂. r²SCAN missed 14 measured shifts between two lines of one element in one sample by 0.30 eV on average, or 11% of their mean size (HSE06 by 0.31 eV and PBEsol by 0.29 eV), and by 1.1 at most, and had the right sign in 14 of the 14 of 0.2 eV or more. It missed 4 distances between lines of unlike elements by 0.34 eV on average, or 0.16% (HSE06 by 0.26 eV and PBEsol by 0.53 eV), and by 0.5 at most. That met our own marks. It had no case like this one, with such a species on this sort of substrate, so these values' errors may be larger. A transition metal's own line in a compound is less sure: r²SCAN missed 6 measured shifts of Ti, Cr, Fe and Co between gases by 0.45 eV on average, or 18% (HSE06 by 0.30 eV). The scale of Ti is set in a metallic crystal, and carries over to other materials less well. On such scales r²SCAN's binding energies of gases were off from measurements by -0.1 to +0.1 eV for Sn, -1.2 to -0.3 eV for Ti, -1.1 to -0.3 eV for Cr, +0.3 to +0.4 eV for Fe and +0.2 to +0.9 eV for Co (at most 0.3%), and no other element was tested. A distance between such a line and another element's has that error too, and shifts between like compounds should be surer. On the molecules by which we chose the PAW files, r²SCAN's shifts differed on average from those of all-electron PySCF, whose whole core relaxes, by 0.03 eV for F (3%; 8 molecules; 0.01 eV in the final-state part alone), 0.09 eV for Ti (3%; 3 molecules; 0.10 eV in the final-state part alone) and 0.03 eV for O (2%; 8 molecules; 0.05 eV in the final-state part alone). In tests on a few insulators and semiconductors, a line moved by 0.03 eV on average and 0.16 at most with the holes twice as far apart, at the same coverage (21 holes, in PBEsol); by 0.03 eV on average and 0.10 at most with a thicker slab (9 holes, in PBEsol); by 0.01 eV on average and 0.08 at most with a finer k-mesh (15 holes, in PBEsol); by 0.03 eV on average and 0.13 at most with a cutoff of 600 eV and exact projectors (9 holes, in r²SCAN). Between our thin slabs of one compound, the distance of the substrate's own lines from each other varies by up to about 0.4 eV (0.7 in SrTiO₃). No shift of a surface species from a free molecule was checked against measurements, and such a one also has the error of the face's vacuum level. The lines are for this coverage, and include the field of the species in the other cells. In three PBEsol tests outside metals, a quarter of the coverage moved a line by 0.14 to 0.37 eV, or 14 to 27% of the species' change to the vacuum level. A line also depends on its structure: bonds 0.02 Å shorter moved one molecule's Hf 4f by 0.22 eV.", "substrate": {"about": "Its own lines are of a hole on one atom near the clean slab's middle, which is only 6 Å under its outermost atoms, moved by their initial-state shifts to the mean of that element's atoms there.", "binding_energy_eV": {"Ti 2p3/2": {"r²SCAN": 463.4, "HSE06": 463.7, "PBEsol": 462.98}, "O 1s": {"r²SCAN": 535.58, "HSE06": 535.64, "PBEsol": 535.67}}, "electronic_permittivity_in_the_slab's_middle_in_r²SCAN": 5.3, "change_of_the_vacuum_level_from_the_clean_face's_in_r²SCAN_eV": 0.04}, "lines": [{"line": "F 1s", "atom": "F1", "which_is": "F in HF, bonded to H, and to Ti of the surface", "atoms_like_it_with_itself": 1, "bond_lengths_ang": {"H": [0.95], "surface Ti": [2.38]}, "hydrogen_bonds": ["donated to O, 1.85 Å from the H"], "height_over_the_clean_face's_outermost_heavy_atom_ang": 1.1, "binding_energy_eV": {"r²SCAN": 692.54, "HSE06": 692.57, "PBEsol": 692.36}, "shifts": [{"from": "free HF's F bonded to H", "eV": {"r²SCAN": -1.77, "HSE06": -1.74, "PBEsol": -1.95}, "initial-state_part_in_r²SCAN_eV": 0.89, "final-state_part_in_r²SCAN_eV": -2.66}], "in_r²SCAN": {"bader_charge_without_and_with_the_hole_e": [-0.8, -0.03], "species'_gain_of_bader_electrons_with_the_hole": 0.17, "correction_for_the_hole's_images_already_included_eV": 3.32}}, {"line": "Ti 2p3/2", "atom": "Ti2", "which_is": "surface Ti bonded to 5 O, and to F of the species", "atoms_like_it_with_itself": 1, "bond_lengths_ang": {"O": [1.82, 1.82, 1.96, 1.97, 2.05], "species F": [2.38]}, "height_over_the_clean_face's_outermost_heavy_atom_ang": -0.8, "binding_energy_eV": {"r²SCAN": 463.43, "HSE06": 463.69, "PBEsol": 463.02}, "shifts": [{"from": "the substrate's own line", "eV": {"r²SCAN": 0.03, "HSE06": -0.01, "PBEsol": 0.04}, "initial-state_part_in_r²SCAN_eV": -0.21, "final-state_part_in_r²SCAN_eV": 0.24}], "in_r²SCAN": {"bader_charge_without_and_with_the_hole_e": [2.29, 2.1], "correction_for_the_hole's_images_already_included_eV": 2.97}}], "agreement_of_the_functionals": {"shifts_whose_sign_they_agree_on": 1, "shifts_whose_sign_they_disagree_on": 0, "other_shifts_within_0.1_eV_of_zero_in_one_or_more": 1, "their_mean_span": "0.12 eV, or 14% of the shifts' mean size"}, "clean_face's_top_atoms'_binding_energies_in_r²SCAN_eV": ["Ti bonded to 5 O, 0.9 Å deep: 463.26", "Ti bonded to 6 O, 1.4 Å deep: 463.46"], "structure": {"about": "In Å, with z along the outward normal. The atoms with lines are numbered, and the rest of the species and the slab's nearest atoms follow.", "cell_ang": [[11.325, 0.0, 0.0], [0.0, 10.247, 0.0], [0.0, 0.0, 24.0]], "atoms": ["F1 0.00 0.00 0.00", "Ti2 0.22 1.41 -1.91", "H -0.46 -0.80 -0.25", "O 0.23 2.38 -3.45", "O 0.20 3.04 -1.09", "O -1.53 -2.01 -1.16", "O 2.11 0.92 -1.79", "O -1.70 0.94 -1.87", "O 0.22 -0.49 -2.67", "Ti -1.67 -0.87 -2.65", "Ti 0.22 4.19 -2.51", "O 2.07 -2.07 -1.17", "Ti 2.10 -0.90 -2.59", "Ti -1.65 -3.65 -2.00"]}, "run_times": ["the ground state of a slab in VASP, in PBEsol and then r²SCAN and then HSE06, with its answer to a field (146 atoms): 3,939 s on 16 vCPUs (AMD EPYC).", "a core hole of a slab in VASP, in PBEsol and then r²SCAN and then HSE06, 2 runs (146 atoms): 1,827 to 2,431 s each on 16 vCPUs (Intel Xeon)."]}